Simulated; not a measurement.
{"formula": "Ba2Ge3", "space_group": "Imm2", "property": "Bader charges", "method": {"name": "r²SCAN, with Bader's analysis of the density", "program": "our DFT code", "known_error": "In our tests on over 100 crystals, our DFT code's and VASP's mean charges of an element differed by 0.01 e in the median, and by about 0.3 e at most, in perchlorates, where our DFT code's match a calculation with all the electrons."}, "notes": ["Sites are numbered by element in the order of the structure's list, and are given only where an element's atoms differ by 0.05 e or more.", "A Bader charge is not an oxidation state: in a salt it's usually smaller, and in an alloy it also counts how the atoms share the space.", "Our own script averages the atoms' charges, and gives any maximum of the density on a bond between two like atoms of a non-metal or metalloid to those atoms.", "Electrons between the atoms, as in an electride, count as an atom's unless the density has a maximum there."], "values": {"mean_charges_e": {"Ba": 1.24, "Ge": -0.83}, "charges_of_unlike_sites_e": {"Ge1": -0.99, "Ge2": -0.67, "Ge3": -0.82}, "mean_basin_volumes_Å3": {"Ba": 30.3, "Ge": 33.3}}, "structure": {"cell": {"a": 4.11, "b": 9.523, "c": 8.197}, "sites": [["Ba", "4d", 0, 0.2337, 0], ["Ge", "2a", 0, 0, 0.3345], ["Ge", "2a", 0, 0, 0.6336], ["Ge", "2b", 0, 0.5, 0.3051]], "relaxed_in": "r²SCAN", "starting_structure": "a calculated one from the Materials Project"}, "ground_state": {"method": "r²SCAN", "program": "our DFT code", "energy_above_hull_meV_per_atom": 105, "magnetic_order": "none"}, "notes_on_the_results": {"notes": ["The remaining notes are on the crystal's structure and ground state.", "Another structure of this formula, one from Alexandria in space group Cmcm, lies 42 meV per atom below the crystal."]}, "run_times": {"this_property": ["Our DFT code, r²SCAN single point with Bader charges (5 atoms, 576 k-points): 55 s on 4 vCPUs (Intel Xeon)."]}}